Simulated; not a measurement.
{"material": "amorphous Co₈₄Zr₁₆", "nominal_atomic_percent": {"Co": 84.0, "Zr": 16.0}, "how_its_cells_were_made": "The learned potential PET-OMat-S 1.0 cooled 4 melts of about 100 atoms (starting temperature 1600 to 1900 K) at 13 to 15 K/ps, with its pressure corrected to DFT's, to 45% of their starting temperature, and then to 300 K in a few ps. VASP, in r²SCAN at one k-point, with collinear spin from a ferromagnetic start, then relaxed each glass's atoms and volume at 0 K. So fast a quench leaves more disorder than a real glass has, and the composition may really crystallise or unmix.", "cell": "Number 4 of 4. One cell's values scatter about the glass's.", "atoms_in_the_cell": {"Co": 84, "Zr": 16}, "structure": {"method": "A learned potential's quench, relaxed in r²SCAN by VASP.", "cubic_cell_side_angstrom": 10.811, "positions_angstrom": {"Co": [[9.69, 8.55, 0.02], [9.0, 3.3, 3.72], [2.76, 1.67, 3.97], [6.81, 2.1, 0.7], [0.52, 9.39, 6.9], [5.41, 6.32, 10.35], [6.2, 7.3, 5.61], [10.12, 10.05, 4.75], [9.06, 9.91, 7.18], [4.88, 7.2, 3.5], [9.07, 2.66, 1.41], [7.13, 8.87, 0.65], [10.55, 10.69, 9.16], [6.37, 6.29, 1.65], [2.47, 6.04, 5.92], [4.5, 1.82, 0.27], [10.52, 3.3, 7.33], [5.01, 8.27, 1.31], [8.56, 7.22, 1.65], [5.82, 0.12, 1.54], [7.98, 0.81, 8.35], [9.63, 5.06, 2.04], [0.13, 7.3, 1.9], [3.47, 7.95, 10.19], [10.51, 3.83, 10.69], [3.82, 9.59, 8.46], [0.81, 3.97, 5.19], [6.6, 3.35, 4.89], [9.96, 6.14, 10.7], [1.98, 0.16, 7.62], [9.11, 4.21, 5.77], [5.02, 4.79, 3.19], [4.43, 2.54, 5.55], [6.67, 5.17, 8.72], [2.63, 7.86, 1.56], [5.67, 0.74, 4.5], [9.56, 0.92, 2.96], [4.63, 4.17, 9.46], [1.97, 7.16, 7.96], [5.35, 9.23, 4.77], [3.86, 0.27, 5.97], [9.66, 7.81, 3.88], [10.39, 5.62, 4.13], [0.26, 1.55, 0.39], [0.98, 2.06, 8.75], [5.02, 2.22, 2.76], [4.05, 10.15, 0.11], [8.03, 9.31, 9.18], [5.26, 4.01, 0.86], [9.02, 6.61, 6.06], [2.94, 5.77, 9.74], [6.17, 1.59, 6.89], [3.0, 3.93, 4.55], [4.77, 5.39, 5.39], [7.87, 3.19, 7.56], [3.24, 3.68, 2.2], [9.77, 9.5, 2.28], [10.55, 0.91, 6.98], [9.11, 5.12, 8.31], [7.43, 7.34, 7.76], [7.05, 3.79, 2.44], [2.67, 1.25, 1.59], [6.14, 0.11, 9.76], [7.12, 5.26, 6.49], [2.3, 0.56, 10.01], [9.39, 2.33, 9.32], [3.85, 5.87, 1.24], [1.56, 9.16, 9.07], [1.35, 5.43, 1.01], [0.26, 5.6, 6.76], [0.69, 5.24, 9.11], [1.16, 7.33, 10.44], [7.78, 7.04, 10.04], [8.17, 8.68, 5.54], [1.95, 2.03, 6.27], [0.05, 1.82, 4.86], [0.93, 0.36, 3.01], [5.76, 8.54, 9.56], [7.33, 1.49, 2.93], [6.4, 2.59, 9.29], [0.44, 7.61, 5.58], [5.45, 3.82, 7.2], [1.55, 10.69, 5.2], [1.08, 8.82, 3.51]], "Zr": [[4.73, 6.72, 7.82], [2.17, 6.19, 3.46], [7.86, 4.49, 10.79], [8.67, 0.24, 0.35], [2.35, 3.3, 10.59], [0.72, 3.19, 2.58], [10.08, 7.63, 8.37], [6.13, 9.81, 7.12], [7.6, 5.87, 3.91], [7.31, 9.42, 3.21], [8.28, 1.17, 5.48], [3.63, 10.03, 3.02], [3.1, 8.56, 5.84], [2.64, 4.2, 7.47], [1.12, 9.82, 0.82], [4.08, 1.53, 8.39]]}}, "density": {"method": "The volume that VASP's r²SCAN gave after the learned potential's quench.", "known_error": "Against 31 measured amorphous metals it was 3% high on average, and its root-mean-square error in a change was 9%.", "g_per_cm3": 8.42}}